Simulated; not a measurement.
{"formula": "AgCm2Cl8", "space_group": "C2/m", "property": "band gap", "method": {"name": "HSE06, without phonons or spin–orbit coupling", "program": "dft", "known_error": "We have no test on such magnets, and in our tests on four magnetic dioxides of actinides HSE06 missed the measured gap by 0.3 eV on average."}, "notes": ["The least direct gap is taken within one spin.", "HSE06's band edges were sought on its k-mesh, at points where the ground state's bands lie at or near their edges, and where its own levels pointed to a narrower gap. So a place that symmetry doesn't fix is usually taken from those bands, and is only rough.", "HSE06 with spin–orbit coupling isn't set up here for magnets.", "Coordinates of k are in the reciprocal axes of the conventional cell.", "The remaining notes are on the crystal's structure and ground state.", "Nearly all the compounds of Cm from which the hull is built are copies of like elements' compounds, so a missing competing phase is likelier than usual.", "r²SCAN+rVV10 can choose the wrong magnetic order, or give one to a crystal that really has none."], "caution": "The crystal's structure or ground state is in some doubt; see the notes after the results.", "structure": {"cell": {"a": 17.625, "b": 3.914, "c": 7.699, "beta": 80.58}, "sites": [["Ag", "2a", 0, 0, 0], ["Cm", "4i", 0.3138, 0, 0.7191], ["Cl", "4i", 0.097, 0, 0.4554], ["Cl", "4i", 0.1728, 0, 0.0199], ["Cl", "4i", 0.2937, 0, 0.3376], ["Cl", "4i", 0.4853, 0, 0.8028]], "relaxed_in": "r²SCAN+rVV10", "starting_structure": "a guess, made by putting other elements into another crystal's structure, with its cell estimated from like compounds, by learned potentials and a fit to DFT's volumes"}, "values": {"band_gap_eV": 1.23, "gap_type": "between opposite spins", "valence_top_at": "near k = (0, 0.12, 0)", "conduction_bottom_at": "zone-boundary point k = (0.5, 0.5, 0)", "least_direct_gap_eV": 1.63, "least_direct_gap_at": "near k = (0.02, 0.39, −0.47)", "band_gap_with_spin_orbit_eV": null}, "ground_state": {"method": "r²SCAN+rVV10", "program": "dft", "energy_above_hull_meV_per_atom": 29, "band_gap_eV": 0.35, "band_gap_with_spin_orbit_eV": 0.35, "magnetic_order": "ferrimagnetic"}, "notes_on_the_results": {"notes": ["The valence top is in the minority spin, and the conduction bottom in the other.", "The remaining notes are on the crystal's structure and ground state.", "The crystal's relaxation moved far from the starting structure.", "The crystal's strongest bonds, judged by their lengths, formed layers before its relaxation, and now form a three-dimensional network."]}, "run_times": {"this_property": ["HSE06 single point with band energies (11 atoms, 36 k-points, bands at 7 k-points, spin-polarised): 4.9 min on 16 vCPUs (Intel Xeon)."]}}